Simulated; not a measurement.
{"formula": "Ir2ZnSn2", "space_group": "P-3m1", "property": "relaxed structure and formation energy", "method": {"name": "r²SCAN", "program": "our DFT code", "known_error": "On alloys and other crystals with few anions or none in our tests, it missed measured formation enthalpies by 0.05 eV per atom and volumes by 1.5% on average. Its competing phases and elements may have used any of our builds. Put on one zero, their energies agreed within 0.13 meV per atom in nine of ten, but about one magnetic run in fifty ended in another state."}, "notes": ["A learned potential took the relaxation's first steps, and DFT finished it. No distortion of lower symmetry was looked for, except any that an order of spins or orbitals brings, so the crystal may be unstable against one.", "The values with spin–orbit coupling rest on a further run, with no atom moved. All the others leave it out. In our tests on six compounds, our DFT code and VASP differed by 0.01 eV per atom on average in the coupling's effect on the formation energy.", "The hull is built from a list of measured and predicted phases of these elements, in the same method. Most of those were relaxed by a learned potential and then loosely by DFT, which in a few left the potential's cell as it was.", "In our tests the cohesive energies of 22 transition metals missed by 0.4 eV per atom on average, and a compound carries its elements' errors in proportion.", "The states at the Fermi level are averaged over about 0.1 eV.", "The formation energy is relative to fcc Ir, hcp Zn and grey Sn.", "Our list of phases has no other structure of this formula, so none was compared.", "r²SCAN puts grey tin, the reference for Sn, about 0.1 eV per atom too far below white tin, the metal (against the real difference in Mehl et al., arXiv:2010.07168). So a metal's formation energy can be about 0.1 eV too high for each Sn atom, as our fit to measured intermetallics also finds, with a wide scatter. That changes its energy above the hull only where elemental Sn is a competing phase."], "structure": {"cell": {"a": 4.361, "c": 5.489}, "sites": [["Ir", "2d", "1/3", "2/3", 0.167], ["Zn", "1a", 0, 0, 0], ["Sn", "2d", "1/3", "2/3", 0.6618]], "relaxed_in": "r²SCAN", "before_relaxation": {"source": "a calculated one from the Alexandria database", "space_group": "P-3m1", "cell": {"a": 4.422, "c": 5.52}, "sites": [["Ir", "2d", "1/3", "2/3", 0.1651], ["Zn", "1a", 0, 0, 0], ["Sn", "2d", "1/3", "2/3", 0.6611]]}}, "values": {"formation_energy_eV_per_atom": -0.233, "energy_above_hull_meV_per_atom": 47, "cohesive_energy_eV_per_atom": 4.68, "band_gap_eV": 0.0, "states_at_fermi_level_per_eV_per_atom": 0.36, "unenhanced_sommerfeld_coefficient_mJ_per_K2_per_mol_of_atoms": 0.84, "density_g_per_cm3": 12.62, "volume_Å3_per_atom": 18.08, "magnetic_order": "none", "formation_energy_with_spin_orbit_eV_per_atom": -0.209, "band_gap_with_spin_orbit_eV": 0.0, "states_at_fermi_level_with_spin_orbit_per_eV_per_atom": 0.37, "dimensions_of_bonding": 3, "is_polar": false, "nearest_neighbours_Å": {"Ir–Zn": 2.68, "Ir–Sn": 2.69}, "neighbours": {"Ir": "3 Zn at 2.68 Å, 5 Sn (3 at 2.69, 1 at 2.72 and 1 at 2.77 Å) and 3 Ir at 3.12 Å", "Zn": "6 Ir at 2.68 Å and 6 Sn at 3.13 Å", "Sn": "5 Ir (3 at 2.69, 1 at 2.72 and 1 at 2.77 Å), 3 Sn at 3.08 Å and 3 Zn at 3.13 Å"}, "lowest_mixture_of_other_formulas": [{"formula": "IrSn", "space_group": "P6_3/mmc", "share_of_atoms": 0.444, "formation_energy_eV_per_atom": -0.253, "structure_is_from": "the Materials Project"}, {"formula": "Ir4Zn9", "space_group": "I4/mmm", "share_of_atoms": 0.289, "formation_energy_eV_per_atom": -0.305, "structure_is_from": "our own calculations"}, {"formula": "IrSn2", "space_group": "Fm-3m", "share_of_atoms": 0.267, "formation_energy_eV_per_atom": -0.298, "structure_is_from": "the Materials Project"}], "energy_above_that_mixture_meV_per_atom": 47}, "notes_on_the_results": {"notes": ["No lower state came from starting with parallel spins."]}, "run_times": {"relaxation_and_ground_state": ["The learned potential PET-MAD, first guess at the structure, which DFT may not use (5 atoms): 13 s on 4 vCPUs (AMD EPYC).", "Our DFT code, r²SCAN single point, 5 runs (5 atoms): from 6 s (448 k-points, light settings) to 13 s (972 k-points) on 4 vCPUs (AMD EPYC), summing to 41 s.", "Our DFT code, r²SCAN relaxation (5 atoms, 525 k-points, 5 steps): 11 s on 4 vCPUs (AMD EPYC).", "Our DFT code, r²SCAN single point with band energies (5 atoms, 486 k-points, bands at 231 k-points): 15 s on 4 vCPUs (AMD EPYC).", "Our DFT code, r²SCAN single point with density of states (5 atoms, 243 k-points, 1,944-point k-mesh for the density of states): 10 s on 4 vCPUs (AMD EPYC).", "Our DFT code, r²SCAN+SOC single point with density of states (5 atoms, 243 k-points, 1,944-point k-mesh for the density of states): 14 s on 16 vCPUs (AMD EPYC).", "Together these used 9.7 vCPU-minutes."]}}